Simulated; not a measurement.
{"formula": "WMoSe4", "space_group": "P-6m2", "property": "point defect", "of": {"defect": "interstitial Se"}, "method": {"name": "r²SCAN+rVV10 supercell at one k-point, searched from several starting structures in PBEsol, corrected for its size, and set against HSE06's band edges", "program": "VASP 6.6.1, with our DFT code for the band edges and the permittivity, and pydefect 0.10.1 for the correction", "known_error": "This sort of defect wasn't checked systematically, but donors' levels deeper than 0.1 eV were 0.4 eV from measured ones on average, and anion vacancies' 0.6 eV; formation energies were 0.5 eV off for Schottky and Frenkel pairs, nearly all in halides, and a like calculation of neutral oxygen vacancies was 0.8 eV off."}, "notes": ["Charges from 0 to −2 were calculated, in a supercell of 54 atoms whose images lie 9.9 Å apart. There, at one mean-value k-point, away from Γ, VASP relaxed nine defect structures with PBEsol, and then, with r²SCAN+rVV10, the best at each charge that the defect held. A relaxation stops, often at its first step in the second functional, once it is predicted to gain under 4 meV more in the first or 8 meV in the second, and that gain is counted. One that runs out of steps may have up to 50 meV left. The size correction (after Kumagai and Oba) uses a static permittivity of 6.6 to 15.5 by axis.", "Only its likeliest places were calculated, so a lower one may have been missed. Only the nearest neighbours are listed, so longer bonds may be left out."], "caution": "Some of these results are doubtful; see the notes after them.", "values": {"stable_charges": null, "transition_levels": null, "formation_energy_with_fermi_level_at_valence_band_top_eV": null, "formation_energy_with_fermi_level_in_mid_gap_eV": null}, "structure": {"cell": {"a": 3.305, "c": 13.125}, "sites": [["W", "1a", 0, 0, 0], ["Mo", "1d", "1/3", "2/3", 0.5], ["Se", "2h", "1/3", "2/3", 0.1267], ["Se", "2i", "2/3", "1/3", 0.3737]], "relaxed_in": "r²SCAN+rVV10", "starting_structure": "a calculated one from the Open Quantum Materials Database"}, "ground_state": {"method": "r²SCAN+rVV10", "program": "our DFT code", "energy_above_hull_meV_per_atom": 3, "magnetic_order": "none"}, "notes_on_the_results": {"notes": ["The band edges are HSE06's, by our DFT code, 1.4 eV apart. Aligned by the mean electrostatic potential, HSE06's valence-band top lies 0.20 eV below r²SCAN+rVV10's, and its conduction-band bottom 0.19 eV above r²SCAN+rVV10's, whose gap is 1.03 eV with the supercell's settings. These values leave out spin–orbit coupling, which narrows the ground state's gap by 0.07 eV. Unless it is said below, a deep level stays put while those edges move, so its depth changes by that edge's shift.", "The defect's levels aren't settled, since at a charge of −1 the whole cell rearranged. Started from the same rearrangement, the perfect supercell gains nothing that matters in PBEsol, so the rearrangement is the defect's own, and reaches too far for this cell.", "The study goes on without counting those runs of the defect, so none of the numbers below is settled. That leaves no calculated state at a charge of −1, though one there may be stable. It may lie far lower, so any formation energy below may be far too high, and any charge beyond those that were calculated is a guess. As the Fermi level rises through the gap, the defect's charge goes from 0 to −2. (0/−2) isn't settled: at a charge of −1, a state that holds its hole may be missing. Whatever that state's energy, the charges 0 and −2 cross 1.41 eV above the valence-band top and 0.02 eV below the conduction-band bottom. The charge of 0 may not be stable at all, since the state at a charge of −1 may lie lower.", "At a charge of −2, it has 6 Se at 2.62 to 2.80 Å. At a charge of 0, it has 2 Se at 2.30 to 2.34 Å.", "Formation energy, not settled: 3.58 eV with the Fermi level in mid-gap (3.58 eV at the valence-band top and 3.55 eV at the conduction-band bottom), under the conditions of growth that favour the defect most, with a chemical potential, counted from the element at 0 K, of 0.00 eV for Se, in equilibrium with elemental Se. Under the conditions that favour it least, it costs 0.93 eV more. These energies put the crystal 3 meV per atom above its competing phases of other formulas, which is within the functional's error, so it is taken as level with them, which narrows the chemical potentials' range or fixes them.", "At a charge of 0 and −1 at least one starting structure didn't settle, or rearranged the whole cell, and is left out. No run was made at a positive charge, since the search stops where PBEsol shows no level of the defect's own for more holes, so such a state isn't ruled out.", "These further numbers aren't settled. A state at a charge of −1 isn't counted, since the whole cell rearranged. If it is counted, then by r²SCAN+rVV10's own states, at 0, −1 and −2, the metastable (−1/−2) lies 0.35 eV below the conduction-band bottom, and the uncounted state at a charge of −1 misses being stable by 0.33 eV.", "The remaining notes are on the crystal's structure and ground state.", "The crystal's relaxation began in space group Amm2 with 6 atoms in the primitive cell, and ended within 0.03 Å of the higher symmetry of space group P-6m2.", "At its size, the gap in r²SCAN+rVV10 is typically 20 to 40% too narrow, by our tests, and can be under half the real one."]}, "run_times": {"this_property": ["Our DFT code, r²SCAN single point, 2 runs (6 atoms): 6 s (96 k-points) and 13 s (363 k-points) on 4 vCPUs (AMD EPYC).", "Our DFT code, r²SCAN single point with band energies, 4 runs (6 atoms): from 12 s (96 k-points, bands at 131 k-points) to 16 s (96 k-points, bands at 56 k-points) on 4 vCPUs (AMD EPYC), summing to 55 s.", "Our DFT code, HSE06 single point with band energies (6 atoms, 128 k-points, bands at 4 k-points): 72 s on 16 vCPUs (AMD EPYC).", "Our DFT code, r²SCAN DFPT Γ-point phonons, permittivity and Born charges with their ground state (6 atoms, 200 k-points, further k-points of its own for the field's response): 44 s on 16 vCPUs (AMD EPYC).", "pydefect, finite-size charge corrections, 6 runs: 2 s each on 4 vCPUs (Intel Xeon), summing to 12 s.", "Its runs, timed or not, include those on the perfect crystal, and any on an element, but not those behind its hull of competing phases."]}}